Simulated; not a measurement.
{"title": "Dissociative adsorption, on bare amorphous InGaZnO₄: Si₂Cl₆ dissociates at its bond to SiCl₃", "sort": "dissociative adsorption", "process": "Steps of this sort occur in chemical vapour and atomic layer deposition. These molecules and this surface are one of many combinations that were calculated for comparison, and need not be a working process.", "equation": "Si₂Cl₆ → SiCl₃* + SiCl₃*", "notation": "A star marks what is bound to the surface. SiCl₃ is trichlorosilyl.", "surface": "bare amorphous InGaZnO₄", "molecules": ["Si₂Cl₆, hexachlorodisilane (HCDS)"], "series": [{"series": "on several surfaces: Si₂Cl₆ dissociates at its bond to SiCl₃", "what_changes": "the surface", "here": "bare amorphous InGaZnO₄"}], "method": {"slab": "The slab was cut from a glass that the learned potential PET-MAD-S 1.6 quenched from the melt, and that r²SCAN+rVV10 relaxed to zero stress. Its lower part is held, and carries three split water molecules. That potential placed the water, and annealed the slab, and r²SCAN+rVV10 then chose among several forms. This is one patch of 1.2 nm² of one glass, whose sites differ from each other and from other patches'. For this record DFT relaxed all but the 49 held atoms of the slab's 93 (Ga₁₂In₁₂Zn₁₂H₆O₅₁), in a periodic cell of 10.83 by 10.76 Å at 88° (1.16 nm²) that is 30 Å high. Any DFT that went into making the slab beforehand, as for its lattice constants, was done in our DFT code, another plane-wave PAW code.", "dft": "Plane-wave PAW DFT in VASP 6.6.1, with a cutoff of 500 eV, the Γ point alone, Gaussian smearing of 0.01 eV and a dipole correction. Each gas is one molecule in a box, at the same cutoff. The PAW datasets are VASP's Cl_h, Ga_d, H_GW, In_d, O_GW_new, Si and Zn_GW, whose projectors are applied in real space on slabs. Structures were converged on r²SCAN+rVV10's own forces, to 0.03 eV/Å unless a doubt says otherwise, by our optimiser, in which a learned potential only chooses the next point. Each energy is then a single point from a fresh start, with its total moment held at a whole number. Where a closed shell on a slab had orbitals that polarise easily, or a narrow gap, a start with opposed moments was tried too, and a triplet if that won, if the gap was narrow or, in r²SCAN+rVV10, if one atom had filled and empty levels close together. A molecule with a small gap was tried at other total moments. Other methods began from r²SCAN+rVV10's moments, and on a slab kept an open shell's total. The lowest state is given, and that search can miss a lower one. The values in HSE06-D3(BJ), rev-vdW-DF2 and RPBE are such single points on r²SCAN+rVV10's structures, and not those methods' own minima or saddles. RPBE has no dispersion term, so can put a state that dispersion binds, as it does a large adsorbed molecule, far too high. Short launches in RPBE start each run, seed its spins, and print the charges of r²SCAN+rVV10's orbitals, which they then hold still. Their energies and forces, of which VASP can warn, aren't used.", "search": "Paths were searched with the potential PET-MAD (PET-MAD-S 1.6, learned from r²SCAN without spin), with D3(BJ) added. From 8 choices of reacting atoms it relaxed 202 poses with the bonds half made, tried to climb from 34 of them to saddles, and drove the bonds from 20 other starts, and found 3 paths, repeats included. The choices were of these sorts: with the molecule's Si brought to an O atom bonded to two Ga, and its Si to a Zn atom bonded to three O; with the molecule's Si brought to an O atom bonded to one Ga and one In, and its Si to an In atom bonded to four O, across the bond between those; with the molecule's Si brought to an O atom bonded to one Ga and one In, and its Si to a Ga atom bonded to four O; with the molecule's Si brought to an O atom bonded to two Ga, and its Si to a Ga atom bonded to four O, across the bond between those; with the molecule's Si brought to an O atom bonded to two Ga and one Zn, and its Si to a Zn atom bonded to three O, across the bond between those; with the molecule's Si brought to an O atom bonded to three Zn, and its Si to a Zn atom bonded to three O, across the bond between those; with the molecule's Si brought to an O atom bonded to one Ga and one In, and its Si to a Ga atom bonded to four O, across the bond between those; with the molecule's Si brought to an O atom bonded to one Ga, one In and one Zn, and its Si to a Zn atom bonded to three O, across the bond between those. A second learned potential made 152 further searches for saddles and relaxed 200 poses of the adsorbed gas. The path that is given began as the second potential's proposal. 2 of the lowest paths were then tried in DFT. Each saddle has a negative curvature in DFT, and was followed down on both sides. A lower path, or another reaction altogether, may exist. Any barrier between the gas and the path's start wasn't searched for in DFT.", "zero_point_terms": "They are harmonic, from the vibrations of 14 atoms at and around the reacting bonds, with all the others held. Each is for r²SCAN+rVV10's own states, and needn't suit a method whose value is between others. DFT's are from central differences of 0.03 Å, which soften the turning of an X–H, so that a free H₂'s or HF's reads up to about 200i cm⁻¹. "}, "known_errors": ["This sort of step missed our check against measurements. Against 2 measured activation energies of water's and methanol's sticking on Si(001), with zero-point terms added, r²SCAN+rVV10 was off by 0.45 eV on average (123% of their mean size), and too low in each. On the same structures the error was 0.27 eV (74%) in HSE06-D3(BJ), 0.33 eV (92%) in rev-vdW-DF2, 0.15 eV (40%) in RPBE. An apparent activation energy of sticking is only a rough measure of the saddle's energy from the gas. No precursor was checked. These checks, and any counts of repeated searches, are from calculations in our DFT code, another code. On our DFT code's structures for 81 cases, VASP's barriers and energies differed from that code's by a mean 0.016 eV in r²SCAN+rVV10 (1.4% of their mean size), by 0.009 eV or less in HSE06-D3(BJ) and RPBE (under 1%), and by 0.031 eV in rev-vdW-DF2 (3%). In the 38 quickest of 64 cases that were repeated whole, r²SCAN+rVV10's values differed by a median 0.013 eV (1%). But three of those searches ended with another path or site, and had values up to fourfold, or 1.5 eV, apart.", "In 97 random steps of this kind, searched with one potential, a second search with twice the tries found a path more than 0.1 eV lower, or one with no barrier, in 16, where barriers averaged 0.9 eV. Three slower ones hadn't ended, and neither search can find a mechanism that wasn't among its routes.", "In our DFT code, a finer k-mesh moved barriers and reaction energies by under 0.01 eV on average (under 1%), and by 0.17 eV at most.", "Energies are electronic ones, extrapolated to no smearing, with no zero-point, thermal or entropy terms and no spin–orbit coupling. They hold for this slab and coverage, and the slab's size wasn't varied for this case."], "doubts": ["Some of these results are doubtful; see the notes after them."], "reacting_bonds": {"site_and_mechanism": "with the molecule's Si brought to an O atom bonded to one Ga and one In, and its Si to an In atom bonded to four O, across the bond between those", "bonds_to_form": ["Si94–O82", "Si96–In63"], "bonds_to_break": ["Si94–Si96"], "bonds_free_to_break_or_stay": ["O82–In63"]}, "outcome": "Two saddles were found on the path.", "values": [{"quantity": "barrier", "definition": "The energy of saddle 2 less that of intermediate 2. It's the path's largest rise from a minimum to a later saddle. In RPBE, another of the path's saddles or minima gives a larger value, which is the one given.", "eV": {"r²SCAN+rVV10": 0.12, "HSE06-D3(BJ)": 0.09, "rev-vdW-DF2": 0.04, "RPBE": 0.12}, "agreement": "The slab's 3 methods with dispersion span 0.08 eV, or 67% of r²SCAN+rVV10's value.", "zero_point_term_to_add_eV": {"r²SCAN+rVV10": -0.02}}, {"quantity": "saddle's energy from the gas", "definition": "The energy of saddle 1 less that of the reactants apart. It's negative where the saddle lies below the gas's level.", "eV": {"r²SCAN+rVV10": -1.03, "HSE06-D3(BJ)": -1.11, "rev-vdW-DF2": -0.8, "RPBE": 0.55}, "agreement": "The slab's 3 methods with dispersion agree on the sign, and span 0.31 eV, or 30% of r²SCAN+rVV10's value. RPBE, without dispersion, has the opposite sign to r²SCAN+rVV10.", "zero_point_term_to_add_eV": {"r²SCAN+rVV10": 0.02}}, {"quantity": "reverse barrier", "definition": "The energy of saddle 1 less that of the path's end. It's the largest such rise on the way back from the path's end.", "eV": {"r²SCAN+rVV10": 1.83, "HSE06-D3(BJ)": 1.84, "rev-vdW-DF2": 1.72, "RPBE": 1.71}, "agreement": "The slab's 3 methods with dispersion span 0.12 eV, or 7% of r²SCAN+rVV10's value.", "zero_point_term_to_add_eV": {"r²SCAN+rVV10": -0.02}}, {"quantity": "largest rise", "definition": "Each method's own largest rise from one state to a later one, between the reactants and the products, among the states that it calculated. In r²SCAN+rVV10 it's from intermediate 2 to saddle 2.", "eV": {"r²SCAN+rVV10": 0.12, "HSE06-D3(BJ)": 0.09, "rev-vdW-DF2": 0.04, "RPBE": 0.55}, "agreement": "The slab's 3 methods with dispersion span 0.08 eV, or 67% of r²SCAN+rVV10's value.", "zero_point_term_to_add_eV": {"r²SCAN+rVV10": -0.02}}, {"quantity": "adsorption energy", "definition": "The energy of intermediate 2 less that of the reactants apart. It's negative where the gas binds. In that state O82–Si94 formed already, though none of the step's bonds has parted. Places near the reacting sites were searched, and DFT also began from the lowest pose of a separate search over the whole face.", "eV": {"r²SCAN+rVV10": -2.0, "HSE06-D3(BJ)": -2.1, "rev-vdW-DF2": -1.64, "RPBE": 0.18}, "agreement": "The slab's 3 methods with dispersion agree on the sign, and span 0.46 eV, or 23% of r²SCAN+rVV10's value. RPBE, without dispersion, has the opposite sign to r²SCAN+rVV10.", "zero_point_term_to_add_eV": {"r²SCAN+rVV10": 0.03}}, {"quantity": "reaction energy", "definition": "The energy of the path's end less that of the reactants apart. It's negative where the step releases energy. The product is the minimum in which this path ends, and may not be the lowest.", "eV": {"r²SCAN+rVV10": -2.85, "HSE06-D3(BJ)": -2.95, "rev-vdW-DF2": -2.51, "RPBE": -1.15}, "agreement": "The slab's 3 methods with dispersion agree on the sign, and span 0.44 eV, or 15% of r²SCAN+rVV10's value. RPBE, without dispersion, has the same sign as r²SCAN+rVV10.", "zero_point_term_to_add_eV": {"r²SCAN+rVV10": 0.03}}, {"quantity": "reaction energy to the lowest product found", "definition": "The same equation's energy, to the lowest product of a separate search over sites and conformers, which a learned potential proposed and DFT relaxed. No path to that product was calculated. This case's series take this value. Its route or site, before it relaxed: with the molecule's Si brought to an O atom bonded to two Ga, and its Si to a Ga atom bonded to four O, across the bond between those. In it O66 is bonded to Si94 and Ga83; Ga81 is bonded to O67, O79, O69 and Si96; Si94 is bonded to O66, Cl99, Cl100 and Cl101; Si96 is bonded to Cl98, Cl95, Cl97 and Ga81. It's the lower of the two in r²SCAN+rVV10, but in RPBE the product of the plain reaction energy lies lower.", "eV": {"r²SCAN+rVV10": -3.33, "HSE06-D3(BJ)": -3.54, "rev-vdW-DF2": -2.87, "RPBE": -1.11}, "agreement": "The slab's 3 methods with dispersion agree on the sign, and span 0.67 eV, or 20% of r²SCAN+rVV10's value. RPBE, without dispersion, has the same sign as r²SCAN+rVV10."}], "rate_constants": {"about": "log₁₀ of rates in s⁻¹ over one saddle at one site, by harmonic transition-state theory. Each takes its method's energies, and r²SCAN+rVV10's quantum vibrations of the atoms that the zero-point terms cover, with those under 50 cm⁻¹ raised to that. The spread is that of the methods with dispersion. It isn't the whole error, since tunnelling, other paths, anharmonic motion and the other atoms' entropy are left out. None is given where a barrier is too low for the theory, or from a molecule that the method binds by under 3kT. They haven't been checked against measurements, and aren't rates of growth or etching.", "tables": [{"of": "From intermediate 2 over saddle 2. The molecule can desorb instead, so this doesn't rank gases by how readily they react. In RPBE another saddle or minimum gives a larger rise, so there the step is probably slower.", "rates": [{"celsius": 100, "log10_per_second": {"r²SCAN+rVV10": 11.5, "HSE06-D3(BJ)": 11.9, "rev-vdW-DF2": null, "RPBE": null}}, {"celsius": 200, "log10_per_second": {"r²SCAN+rVV10": 11.8, "HSE06-D3(BJ)": null, "rev-vdW-DF2": null, "RPBE": null}}, {"celsius": 300, "log10_per_second": {"r²SCAN+rVV10": 12.0, "HSE06-D3(BJ)": null, "rev-vdW-DF2": null, "RPBE": null}}, {"celsius": 400, "log10_per_second": {"r²SCAN+rVV10": 12.2, "HSE06-D3(BJ)": null, "rev-vdW-DF2": null, "RPBE": null}}]}, {"of": "Backwards from the path's end over saddle 1.", "rates": [{"celsius": 100, "log10_per_second": {"r²SCAN+rVV10": -12.5, "HSE06-D3(BJ)": -12.7, "rev-vdW-DF2": -11.0, "RPBE": -10.8}, "spread_in_decades": 1.7}, {"celsius": 200, "log10_per_second": {"r²SCAN+rVV10": -7.3, "HSE06-D3(BJ)": -7.5, "rev-vdW-DF2": -6.1, "RPBE": -6.0}, "spread_in_decades": 1.4}, {"celsius": 300, "log10_per_second": {"r²SCAN+rVV10": -3.9, "HSE06-D3(BJ)": -4.1, "rev-vdW-DF2": -3.0, "RPBE": -2.9}, "spread_in_decades": 1.1}, {"celsius": 400, "log10_per_second": {"r²SCAN+rVV10": -1.5, "HSE06-D3(BJ)": -1.7, "rev-vdW-DF2": -0.7, "RPBE": -0.6}, "spread_in_decades": 1.0}]}]}, "notes": ["Where two minima follow each other on the path, the saddle between them wasn't located. They can differ in conformation or in bonding.", "HSE06-D3(BJ)'s exact exchange is on VASP's coarser grid (PRECFOCK = Fast). "], "states": {"about": "All of these are r²SCAN+rVV10's, unless a key names another method. An atom's number is its place in the cell, and a bonded neighbour is any atom within about 1.3 times the sum of the covalent radii, which at a saddle can be a mere contact. Energies count from the surface before the step, with any arriving gas far away. An imaginary wavenumber is from DFT's curvature along a direction that the optimiser's model gave, so its size is roughly a lower limit. A slab's gap and edges are those of the whole thin slab at its k-points, surface states and underside included, so they aren't the material's own. Where a molecule has no bound empty level, its LUMO is a state of its box. The dipole is the whole cell's, and is positive where its positive end is on top. Bader's charges are from VASP's smooth valence density, in basins that critic2 found, and in tests lay up to 0.23 e from those of our DFT code (about 6% of Si's, and 10% of H's). Bader's charges are left out where their basins were doubtful, and on a slab with covalent bonds between like atoms, where their signs can mislead. Hirshfeld's are on another scale, and are usually several times smaller. ", "in_order": [{"state": "the surface before the step", "is": "a minimum", "lengths_Å": {"O82–In63": 2.01}, "bonded_neighbours_Å": {"In63": "O76 1.98, O82 2.01, O68 2.08, O72 2.30", "O82": "Ga84 1.78, In63 2.01"}, "bader_charges_e": {"In63": 1.81, "O82": -1.15}, "hirshfeld_charges_e": {"In63": 0.63, "O82": -0.42}, "gap_eV": {"r²SCAN+rVV10": 1.92, "HSE06-D3(BJ)": 2.99}, "band_edges_from_the_vacuum_eV": {"r²SCAN+rVV10": {"highest_filled": -7.24, "lowest_empty": -5.32}, "HSE06-D3(BJ)": {"highest_filled": -8.03, "lowest_empty": -5.04}}, "dipole_e_Å": -1.21}, {"state": "the arriving gas", "is": "a molecule of Si₂Cl₆", "lengths_Å": {"Si94–Si96": 2.33}, "bonded_neighbours_Å": {"Si94": "Cl101 2.03, Cl99 2.03, Cl100 2.03, Si96 2.33", "Si96": "Cl95 2.03, Cl98 2.03, Cl97 2.03, Si94 2.33"}, "hirshfeld_charges_e": {"Si94": 0.26, "Si96": 0.26}, "homo_lumo_gap_eV": {"r²SCAN+rVV10": 6.09, "HSE06-D3(BJ)": 6.83}}, {"state": "the path's start", "is": "a minimum", "energy_eV": -1.03, "lengths_Å": {"Si94–O82": 3.15, "Si96–In63": 4.28, "Si94–Si96": 2.36, "O82–In63": 2.02}, "bonded_neighbours_Å": {"In63": "O76 1.98, O82 2.02, O68 2.07, O72 2.29, Cl98 3.00", "O82": "Ga84 1.79, In63 2.02", "Si94": "Cl101 2.02, Cl99 2.02, Cl100 2.04, Si96 2.36", "Si96": "Cl95 2.03, Cl98 2.05, Cl97 2.09, Si94 2.36"}, "bader_charges_e": {"In63": 1.82, "O82": -1.19, "Si94": 2.42, "Si96": 1.93, "sum over the atoms from the gas": 0.07}, "hirshfeld_charges_e": {"In63": 0.55, "O82": -0.43, "Si94": 0.28, "Si96": 0.29}, "gap_eV": {"r²SCAN+rVV10": 2.05, "HSE06-D3(BJ)": 3.17}, "dipole_e_Å": -0.77, "other_bonds_since_the_reactants": "Zn62–Cl97 and In63–Cl98 formed"}, {"state": "saddle 1", "is": "a saddle", "energy_eV": -1.03, "lengths_Å": {"Si94–O82": 2.71, "Si96–In63": 4.0, "Si94–Si96": 2.36, "O82–In63": 2.04}, "angles_deg": {"Si96–Si94–O82": 80, "In63–O82–Si94": 139, "Si94–Si96–In63": 85, "O82–In63–Si96": 55}, "bonded_neighbours_Å": {"In63": "O76 1.98, O82 2.04, O68 2.07, O72 2.28, Cl98 2.88", "O82": "Ga84 1.81, In63 2.04", "Si94": "Cl101 2.02, Cl99 2.03, Cl100 2.06, Si96 2.36", "Si96": "Cl95 2.03, Cl98 2.06, Cl97 2.10, Si94 2.36"}, "bader_charges_e": {"In63": 1.83, "O82": -1.21, "Si94": 2.4, "Si96": 1.94, "sum over the atoms from the gas": 0.05}, "hirshfeld_charges_e": {"In63": 0.54, "O82": -0.41, "Si94": 0.29, "Si96": 0.3}, "gap_eV": {"r²SCAN+rVV10": 2.05, "HSE06-D3(BJ)": 3.18}, "dipole_e_Å": -0.91, "other_bonds_since_the_reactants": "Zn62–Cl97 and In63–Cl98 formed"}, {"state": "intermediate 1", "is": "a minimum", "energy_eV": -1.52, "lengths_Å": {"Si94–O82": 1.76, "Si96–In63": 3.74, "Si94–Si96": 2.37, "O82–In63": 2.16}, "other_bonds_since_the_reactants": "Zn62–Cl97, In63–Cl98 and Ga70–Cl99 formed"}, {"state": "intermediate 2", "is": "a minimum", "energy_eV": -2.0, "lengths_Å": {"Si94–O82": 1.68, "Si96–In63": 3.66, "Si94–Si96": 2.48, "O82–In63": 2.17}, "bonded_neighbours_Å": {"In63": "O76 1.97, O68 2.02, O82 2.17, O72 2.28, Cl98 2.74", "O82": "Si94 1.68, Ga84 1.89, In63 2.17", "Si94": "O82 1.68, Cl101 2.09, Cl100 2.11, Cl99 2.18, Si96 2.48", "Si96": "Cl95 2.04, Cl98 2.15, Cl97 2.19, Si94 2.48"}, "bader_charges_e": {"In63": 1.86, "O82": -1.45, "Si94": 2.77, "Si96": 1.65, "sum over the atoms from the gas": 0.14}, "hirshfeld_charges_e": {"In63": 0.59, "O82": -0.32, "Si94": 0.31, "Si96": 0.24}, "gap_eV": {"r²SCAN+rVV10": 1.81, "HSE06-D3(BJ)": 2.57}, "dipole_e_Å": -1.26, "other_bonds_since_the_reactants": "Zn62–Cl97 and In63–Cl98 formed"}, {"state": "saddle 2", "is": "a saddle", "energy_eV": -1.88, "lengths_Å": {"Si94–O82": 1.65, "Si96–In63": 3.5, "Si94–Si96": 2.96, "O82–In63": 2.21}, "angles_deg": {"Si96–Si94–O82": 85, "In63–O82–Si94": 141, "Si94–Si96–In63": 68, "O82–In63–Si96": 65}, "bonded_neighbours_Å": {"In63": "O76 1.98, O68 2.02, O82 2.21, O72 2.33, Cl98 2.73", "O82": "Si94 1.65, Ga84 1.91, In63 2.21", "Si94": "O82 1.65, Cl101 2.04, Cl100 2.05, Cl99 2.08", "Si96": "Cl95 2.07, Cl98 2.23, Cl97 2.30"}, "bader_charges_e": {"In63": 1.86, "O82": -1.47, "Si94": 2.92, "Si96": 1.53, "sum over the atoms from the gas": 0.17}, "hirshfeld_charges_e": {"In63": 0.6, "O82": -0.32, "Si94": 0.36, "Si96": 0.18}, "gap_eV": {"r²SCAN+rVV10": 1.33, "HSE06-D3(BJ)": 2.03}, "dipole_e_Å": -1.18, "other_bonds_since_the_reactants": "Zn62–Cl97 and In63–Cl98 formed"}, {"state": "the path's end", "is": "a minimum", "energy_eV": -2.85, "lengths_Å": {"Si94–O82": 1.63, "Si96–In63": 2.61, "Si94–Si96": 4.22, "O82–In63": 2.28}, "bonded_neighbours_Å": {"In63": "O76 1.99, O68 2.07, O82 2.28, Si96 2.61", "O82": "Si94 1.63, Ga84 1.90, In63 2.28", "Si94": "O82 1.63, Cl101 2.02, Cl100 2.03, Cl99 2.03", "Si96": "Cl95 2.04, Cl98 2.05, Cl97 2.12, In63 2.61"}, "bader_charges_e": {"In63": 1.5, "O82": -1.48, "Si94": 2.99, "Si96": 1.95, "sum over the atoms from the gas": 0.56}, "hirshfeld_charges_e": {"In63": 0.49, "O82": -0.32, "Si94": 0.39, "Si96": 0.23}, "gap_eV": {"r²SCAN+rVV10": 1.96, "HSE06-D3(BJ)": 3.01}, "dipole_e_Å": -0.89, "other_bonds_since_the_reactants": "In63–O72 parted"}]}, "structures": {"about": "Positions in Å of the reacting groups and the atoms that hold them, with the vacuum along +z. The slab is periodic in its plane, so two bonded atoms may be printed a cell apart. The minima and saddles are r²SCAN+rVV10's.", "the path's start": "Zn62 -1.75 0.14 15.59; In63 1.95 3.04 16.22; O68 1.43 1.50 14.93; O72 1.23 4.71 14.83; O76 3.90 3.34 16.46; O82 0.44 3.78 17.35; Ga84 -0.07 5.03 16.17; Si94 -1.25 2.67 19.77; Cl95 0.28 -0.36 20.86; Si96 -0.09 0.70 19.18; Cl97 -1.37 -0.52 18.05; Cl98 1.71 0.80 18.20; Cl99 -2.62 3.26 18.39; Cl100 -2.34 2.00 21.36; Cl101 -0.02 4.13 20.42", "saddle 1": "Zn62 -1.73 0.16 15.60; In63 1.96 3.02 16.20; O68 1.42 1.49 14.92; O72 1.24 4.70 14.84; O76 3.89 3.37 16.46; O82 0.40 3.72 17.32; Ga84 -0.07 5.02 16.16; Si94 -0.94 3.06 19.58; Cl95 0.48 0.00 20.87; Si96 0.14 1.00 19.14; Cl97 -1.17 -0.26 18.08; Cl98 1.97 0.93 18.18; Cl99 -2.51 3.47 18.36; Cl100 -1.88 2.48 21.32; Cl101 0.21 4.62 20.14", "saddle 2": "Zn62 -1.69 0.14 15.73; In63 2.00 2.87 16.27; O68 1.33 1.48 14.97; O72 1.25 4.53 14.82; O76 3.84 3.56 16.44; O82 0.38 3.91 17.36; Ga84 -0.07 5.09 15.92; Si94 -0.53 3.77 18.73; Cl95 0.73 0.00 20.56; Si96 0.44 0.98 18.76; Cl97 -0.73 -0.73 17.76; Cl98 2.46 0.72 17.88; Cl99 -1.33 5.68 18.97; Cl100 -2.29 2.72 18.59; Cl101 0.58 3.64 20.43", "the path's end": "Zn62 -1.70 0.19 15.44; In63 2.08 2.39 16.77; O68 1.38 1.45 15.07; O72 1.02 4.42 14.54; O76 3.69 3.52 16.42; O82 0.53 3.95 17.36; Ga84 -0.03 4.99 15.87; Si94 -0.11 4.00 18.86; Cl95 2.04 0.70 20.48; Si96 2.09 0.41 18.47; Cl97 0.43 -0.86 18.10; Cl98 3.79 -0.66 18.07; Cl99 -1.43 5.51 19.10; Cl100 -1.08 2.25 19.22; Cl101 1.40 4.24 20.18"}, "notes_on_the_results": {"doubts": ["One of the potential's lowest adsorbed complexes reacted as DFT relaxed it, by this step or another, so there may be a way with no barrier, or a deeper well before the saddle."]}, "run_times": ["search for the step's paths with the learned potential PET-MAD and D3(BJ) (101 atoms): 8,332 s on 16 vCPUs (AMD EPYC).", "first guesses at the step's saddles with the learned potential PET-MAD and D3(BJ) (101 atoms): 299 s on 16 vCPUs (Intel Xeon).", "searches for saddles and their ends with a learned potential, and not DFT, 3 runs (101 atoms): 10 to 634 s each on one shared H100.", "turning groups about their bonds, with no energies: 3 s on 4 vCPUs (AMD EPYC).", "relaxations with a learned potential, and not DFT, 2 runs (101 atoms): 11 to 66 s each on one shared H100.", "checks of the proposed structures with the learned potential PET-MAD and D3(BJ), 2 runs (101 atoms): 29 to 174 s each on 8 vCPUs (AMD EPYC).", "r²SCAN+rVV10 relaxation in VASP, with the learned potential PET-MAD choosing the steps, 11 runs (93 to 101 atoms): 903 to 5,345 s each on 32 vCPUs (AMD EPYC, Intel Xeon).", "r²SCAN+rVV10 single point in VASP, after a rough start in RPBE, 16 runs (93 to 101 atoms): 654 to 1,130 s each on 32 vCPUs (AMD EPYC, Intel Xeon).", "r²SCAN+rVV10 relaxation of a molecule in VASP, with the learned potential PET-MAD choosing the steps (8 atoms): 668 s on 8 vCPUs (AMD EPYC).", "r²SCAN+rVV10 single point of a molecule in VASP, after a rough start in RPBE (8 atoms): 175 s on 8 vCPUs (AMD EPYC).", "r²SCAN+rVV10 search for saddles and their ends in VASP, with the learned potential PET-MAD choosing the steps, 2 runs (101 atoms): 16,425 to 31,168 s each on 32 vCPUs (AMD EPYC, Intel Xeon).", "search for the lowest product with the learned potential PET-MAD and D3(BJ) (101 atoms): 353 s on 16 vCPUs (AMD EPYC).", "rev-vdW-DF2 single point in VASP, after a rough start in RPBE, 7 runs (93 to 101 atoms): 764 to 1,981 s each on 16 vCPUs (AMD EPYC, Intel Xeon).", "RPBE single point in VASP, after a rough start in RPBE, 7 runs (93 to 101 atoms): 494 to 3,873 s each on 16 vCPUs (AMD EPYC, Intel Xeon).", "HSE06-D3(BJ) single point in VASP, after a rough start in RPBE, 7 runs (93 to 101 atoms): 914 to 1,235 s each on 32 vCPUs (AMD EPYC, Intel Xeon).", "rev-vdW-DF2 single point of a molecule in VASP, after a rough start in RPBE (8 atoms): 82 s on 8 vCPUs (AMD EPYC).", "RPBE single point of a molecule in VASP, after a rough start in RPBE (8 atoms): 45 s on 8 vCPUs (AMD EPYC).", "HSE06-D3(BJ) single point of a molecule in VASP, after a rough start in RPBE (8 atoms): 70 s on 8 vCPUs (AMD EPYC).", "r²SCAN+rVV10 force constants by finite differences in VASP, 6 runs (93 to 101 atoms): 6,184 to 19,269 s each on 32 vCPUs (AMD EPYC, Intel Xeon).", "r²SCAN+rVV10 force constants by finite differences in VASP (8 atoms): 2,089 s on 8 vCPUs (AMD EPYC)."]}